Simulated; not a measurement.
{"property": "XPS core-level shifts at a defect", "host": "rutile SnO₂", "formula": "SnO2", "space_group": "P4_2/mnm", "defect": "Ta on a site of Sn next to Zn on a site of Sn", "symbol": "Ta_Sn–Zn_Sn(-1)", "charge": -1, "series": ["Core-level shifts of Ta in rutile SnO₂", "Core-level shifts of Zn in rutile SnO₂", "Core-level shifts of the host's atoms around a guest on a site of Sn next to Zn on a site of Sn in rutile SnO₂"], "method": "Every value is calculated by DFT, and not measured, in the plane-wave PAW program VASP 6.6.1. The cell has 120 sites, on a lattice from r²SCAN in our DFT code, with one mean-value k-point, a cutoff of 410 eV, a finer grid for the density than usual and the PAW files O, Sn_d, Ta_pv and Zn. The start is the lowest state of this charge in an earlier search of many sites, shapes and spins, in r²SCAN and HSE06. Its relaxation is in the meta-GGA r²SCAN, as a closed shell. That state's bonds, charges and core levels are used to choose at most three atoms, within 5.5 Å of the defect. On that structure, r²SCAN, the screened hybrid HSE06 and the GGA PBEsol give each one's binding energy as the difference of two total energies (ΔSCF), without and with a whole core hole. Its electron leaves the cell, the valence electrons relax, and the atoms and the other core electrons are held. The hole has no spin, and there is no spin–orbit coupling. Such an energy holds a constant of the PAW file, so only its shift is given, from a reference in the same supercell. Our own code aligns each cell with the perfect one by its far atoms' core levels, and takes out the potential of a charged defect's images, as Kumagai and Oba's point charges (Phys. Rev. B 89, 195205) in the crystal's calculated static permittivity. Bader charges are from critic2, with the smooth valence density summed in the whole density's basins, so they can differ from all-electron ones. The warm-ups start from neutral atoms' density, which in a charged cell draws a harmless warning from VASP's mixer (BRMIX).", "definitions": "A positive shift is to a higher binding energy. It's that between two peaks of one sample, with one Fermi level, in the limit of few defects. A defect that moves the Fermi level also moves all the peaks together, which isn't counted. A charged defect's own potential is counted, with no screening by free carriers or by a nearby defect of the other sign. The initial-state part is from the Kohn–Sham core level in the ground state, and the screening part is the rest, which is negative where the electrons screen the hole better than at the reference. The final state is the one that an SCF with a closed shell reached, and there are no satellites, widths or intensities. Few atoms lie beside a dilute defect, so a shift doesn't show that its peak could be seen. A small v is a vacancy.", "lab_check": "This method missed its lab check, whose mark was a mean miss of 25%. On 36 shifts of a host's atom with one or two known bonds changed, r²SCAN's mean miss was 0.63 eV, or 56% of the measured shifts' mean size (59% in HSE06 and 52% in PBEsol). Of the 34 that were measured at 0.3 eV or more, it gave 33 the right sign and 1 almost no shift, but it gave the smaller shift of Si–H in silicon the wrong sign. All are lines of O, C, Si, Ge or As, so no metal's line was checked, and none was measured at a lone defect in a bulk crystal. They are of the same bond at a surface, at an interface or in a film, where its strain, screening and charge differ. Our shift was too large in 13 of the 14 where our defect was charged (mostly O–H), and too small in 15 of the 22 where it was neutral. On 6 shifts between two forms of a guest, mostly in heavily doped or implanted samples, r²SCAN's mean miss was 2.55 eV (89%), with every sign right. Most of that miss is from two shifts in SiO₂ between forms of opposite charge, which it made about 2.5 times too large.", "known_error": "In our tests in r²SCAN, a cell about twice as large moved 35 shifts at 16 charged defects by a mean 0.02 eV (1.5% of their mean size) and at most 0.08, and 12 shifts at 6 neutral ones by a mean 0.04 eV (6%) and at most 0.15, at a deep defect in silicon. A cutoff of 600 eV with harder PAW files for the light elements moved 20 shifts by a mean 0.01 eV (0.7%). Like atoms' core levels in the perfect cells differ by up to 0.04 eV, and mostly by under 0.01, so a shift of under 0.1 eV means little. Searching 61 defects again, with three times the random moves, found a lower state at 7 of their 183 stable charges (4%).", "notes": ["In our test on one pair of gas molecules, the frozen core of this PAW file for Ta made the Ta 4f shift 16% larger than all-electron ΔSCF's in PySCF."], "lines": [{"line": "Ta 4f", "atom": "Ta1", "which": "the defect's own Ta", "neighbours_in_r²SCAN": "6 O at 1.88 to 2.10 Å", "Bader_charge_in_r²SCAN_e": 2.95, "against": "the line of Ta_Sn(+1) in the same crystal", "shift_eV": {"r²SCAN": -1.2, "HSE06": -1.24, "PBEsol": -1.13}, "agreement_between_methods": "The three methods agree on the sign. They span 0.11 eV, or 9% of their mean size.", "parts_in_r²SCAN_eV": {"initial_state": -1.27, "screening": 0.07}, "alignment_and_images_included_in_r²SCAN_eV": -0.76, "reference_sites_in_r²SCAN": [{"neighbours": "6 O at 2.00 to 2.01 Å", "Bader_charge_e": 3.0}]}, {"line": "Zn 2p", "atom": "Zn2", "which": "the defect's own Zn", "neighbours_in_r²SCAN": "6 O at 2.04 to 2.30 Å", "Bader_charge_in_r²SCAN_e": 1.42, "against": "the line of Zn_Sn(-2) in the same crystal", "shift_eV": {"r²SCAN": 0.89, "HSE06": 0.9, "PBEsol": 0.84}, "agreement_between_methods": "The three methods agree on the sign. They span 0.06 eV, or 7% of their mean size.", "parts_in_r²SCAN_eV": {"initial_state": 0.91, "screening": -0.02}, "alignment_and_images_included_in_r²SCAN_eV": 0.24, "reference_sites_in_r²SCAN": [{"neighbours": "6 O at 2.08 to 2.11 Å", "Bader_charge_e": 1.43}]}, {"line": "O 1s", "atom": "O3", "which": "the O whose bonds the defect changes most, or one of several such, which is on or near a site of its own, 1.9 Å from the nearest part of the defect", "neighbours_in_r²SCAN": "1 Ta at 1.88 Å, 1 Sn at 2.04 Å and 1 Zn at 2.30 Å", "Bader_charge_in_r²SCAN_e": -1.21, "against": "the line of O in the perfect crystal", "shift_eV": {"r²SCAN": -0.54, "HSE06": -0.54, "PBEsol": -0.51}, "agreement_between_methods": "The three methods agree on the sign. They span 0.03 eV, or 6% of their mean size.", "parts_in_r²SCAN_eV": {"initial_state": -0.39, "screening": -0.15}, "alignment_and_images_included_in_r²SCAN_eV": -0.54, "reference_sites_in_r²SCAN": [{"neighbours": "3 Sn at 2.06 to 2.07 Å", "Bader_charge_e": -1.29}]}], "structure_in_r²SCAN": {"shape": "One Ta lies on a 6-fold site of Sn, with 6 O at 1.88 to 2.10 Å. One Zn lies on a 6-fold site of Sn, with 6 O at 2.04 to 2.30 Å. Those two atoms are 3.18 Å apart.", "largest_force_eV_per_Å": 0.02, "triplet_above_the_closed_shell_at_this_structure_and_k_point_eV": 2.65, "nearest_and_most_shifted_atoms": {"columns": "atom, x, y and z (Å from the defect's middle), Bader charge (e), and initial-state shift (eV; O 1s, Sn 3d, Ta 4f and Zn 2p) from its own site in the perfect crystal, or for one of the defect's own atoms from its reference", "rows": ["Ta1 0.000 0.001 -1.590 +2.95 -1.27", "Zn2 0.001 0.000 1.591 +1.42 +0.91", "O3 -0.951 0.954 -0.273 -1.21 -0.39", "O4 0.949 -0.952 -0.271 -1.21 -0.38", "O5 1.431 1.427 -1.712 -1.28 -0.15", "O6 -1.431 -1.426 -1.712 -1.28 -0.15", "O7 -1.443 -1.443 1.473 -1.26 -0.86", "O8 1.442 1.445 1.474 -1.26 -0.86", "O9 0.937 -0.941 3.150 -1.29 -1.13", "O10 -0.938 0.942 3.150 -1.29 -1.13", "O11 0.904 -0.906 -3.248 -1.30 -0.30", "O12 -0.905 0.908 -3.249 -1.30 -0.30", "Sn13 -0.001 0.001 4.669 +2.58 -0.66", "Sn14 -0.001 0.001 -4.889 +2.58 -0.20", "O15 3.305 -1.465 1.485 -1.29 -0.31", "O16 1.456 -3.310 1.486 -1.29 -0.30", "Sn17 2.345 -2.351 3.102 +2.57 -0.42", "Sn18 -2.345 2.352 3.102 +2.57 -0.42"]}, "references": {"Ta_Sn(+1)": "One Ta lies on a 6-fold site of Sn, with 6 O at 2.00 to 2.01 Å.", "Zn_Sn(-2)": "One Zn lies on a 6-fold site of Sn, with 6 O at 2.08 to 2.11 Å."}, "primitive_cell_Å": ["0.0000 0.0000 3.2007", "4.7596 0.0000 0.0000", "0.0000 4.7596 0.0000"], "supercell_matrix": [[-2, 2, -1], [2, -1, -2], [-2, -2, 1]], "nearest_image_Å": 12.4}, "run_times": ["r²SCAN relaxation in VASP, with core levels and a triplet's single point, 3 runs (120 atoms): 384 to 681 s each on 16 vCPUs (AMD EPYC, Intel Xeon).", "r²SCAN relaxation of the perfect cell in VASP, with core levels (120 atoms): 289 s on 16 vCPUs (AMD EPYC).", "r²SCAN single point in VASP, and its Bader charges in critic2, 4 runs (120 atoms): 296 to 706 s each on 16 vCPUs (AMD EPYC, Intel Xeon).", "r²SCAN single points without a core hole and with each, in VASP, from a semilocal warm-up, 4 runs (120 atoms): 353 to 856 s each on 16 vCPUs (AMD EPYC, Intel Xeon).", "HSE06 single point without a core hole, in VASP, from a semilocal warm-up, 4 runs (120 atoms): 820 to 1,033 s each on 16 vCPUs (AMD EPYC).", "HSE06 single point with a core hole, in VASP, from a semilocal warm-up, 6 runs (120 atoms): 551 to 1,125 s each on 16 vCPUs (AMD EPYC, Intel Xeon).", "PBEsol single points without a core hole and with each, in VASP, from a semilocal warm-up, 4 runs (120 atoms): 227 to 451 s each on 16 vCPUs (AMD EPYC, Intel Xeon).", "PBEsol single point without a core hole, in VASP, from a semilocal warm-up (120 atoms): 115 s on 16 vCPUs (AMD EPYC)."]}